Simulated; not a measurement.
{"formula": "PbU2S5", "space_group": "P2_1/c", "property": "band gap", "method": {"name": "HSE06, without phonons or spin–orbit coupling", "program": "dft", "known_error": "We have no test on such magnets, and in our tests on four magnetic dioxides of actinides HSE06 missed the measured gap by 0.3 eV on average."}, "notes": ["Spin–orbit coupling, which is left out, splits a partly filled f shell, and may change this gap markedly.", "Coordinates of k are in the reciprocal axes of the conventional cell.", "The remaining notes are on the crystal's structure and ground state.", "A partly filled 5f shell has several states in r²SCAN, and a calculation can end in one that is up to 0.1 eV per atom above the lowest, with another gap and another ranking of the magnetic orders.", "The ground state's moments on uranium are the spins alone, without the orbital moments that spin–orbit coupling brings. The real moments on uranium, and their order, may be quite different, or they may vanish.", "r²SCAN puts the filled 5f levels of uranium too high and the empty ones too low, so the real gap may be much wider than r²SCAN's.", "r²SCAN can choose the wrong magnetic order, or give one to a crystal that really has none."], "caution": "The crystal's structure or ground state is in some doubt; see the notes after the results.", "values": {"band_gap_eV": 1.88, "gap_type": "direct", "valence_top_at": "Γ", "conduction_bottom_at": "Γ", "least_direct_gap_eV": 1.88, "band_gap_with_spin_orbit_eV": null}, "structure": {"cell": {"a": 8.318, "b": 7.587, "c": 11.813, "beta": 90.25}, "sites": [["Pb", "4e", 0.0242, 0.0052, 0.3194], ["U", "4e", 0.2546, 0.5757, 0.5064], ["U", "4e", 0.4973, 0.0174, 0.6789], ["S", "4e", 0.036, 0.1566, 0.912], ["S", "4e", 0.2728, 0.6966, 0.2824], ["S", "4e", 0.2787, 0.1588, 0.1861], ["S", "4e", 0.2853, 0.5448, 0.9995], ["S", "4e", 0.4548, 0.1588, 0.9007]], "relaxed_in": "r²SCAN", "starting_structure": "a calculated one from the Materials Project"}, "ground_state": {"method": "r²SCAN", "program": "dft", "energy_above_hull_meV_per_atom": 0, "band_gap_eV": 0.26, "band_gap_with_spin_orbit_eV": 0.2, "magnetic_order": "ferromagnetic"}, "notes_on_the_results": {"notes": ["Both edges belong to the majority spin.", "The valence bands are as high at the zone-boundary point k = (0, 0, 0.5), to within 0.01 eV.", "HSE06 with spin–orbit coupling isn't set up here for magnets. The change that the coupling makes in r²SCAN would leave a gap of 1.82 eV, but what it does to this partly filled shell there needn't hold in HSE06.", "The remaining notes are on the crystal's structure and ground state.", "The ground state's band edges weren't searched for again with spin–orbit coupling, so its gap with that may be too wide."]}, "run_times": {"this_property": ["HSE06 single point with band energies (32 atoms, 12 k-points, bands at 8 k-points, spin-polarised): 69 min on 32 vCPUs (AMD EPYC).", "PBEsol+U single point, with its SCF unconverged (32 atoms, 4 k-points, spin-polarised): 3.2 min on 4 vCPUs (AMD EPYC).", "PBEsol+U single point, 2 runs (32 atoms, 4 k-points, spin-polarised): 58 s to 19 min each on 4 vCPUs (AMD EPYC).", "PBEsol+U search for the lowest filling of the orbitals (32 atoms, 4 k-points, spin-polarised, light settings): 14 min on 4 vCPUs (AMD EPYC).", "HSE06 single point with band energies, with its SCF unconverged, 2 runs (32 atoms, 12 k-points, bands at 8 k-points, spin-polarised): 5.5 to 13 min each on 32 vCPUs (AMD EPYC).", "Together these used 49 vCPU-hours."]}}